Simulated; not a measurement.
{"formula": "Mg4Mo3O12", "space_group": "Pnma", "property": "band gap", "method": {"name": "HSE06, without phonons or spin–orbit coupling", "program": "dft", "known_error": "In our one test on a magnet of a 4d or 5d metal HSE06's gap was about 2 eV wider than the measured one, and in 44 magnetic insulators of 3d metals it missed by 0.7 eV on average."}, "notes": ["Those differ slightly, which adds to the error of any difference between the runs, and can by itself fail a check.", "HSE06's band edges were sought on its k-mesh, at points where the ground state's bands lie at or near their edges, and where its own levels pointed to a narrower gap. So a place that symmetry doesn't fix is usually taken from those bands, and is only rough.", "An atomic sphere holds only a third to three quarters of a 4d or 5d ion's spin.", "Coordinates of k are in the reciprocal axes of the conventional cell.", "The remaining notes are on the crystal's structure and ground state.", "The gap in r²SCAN+U may be too narrow, but a U on Mo or W can also open a gap in a crystal that is really a metal.", "r²SCAN+U can choose the wrong magnetic order, or give one to a crystal that really has none.", "A U can give moments to a compound with one d electron that really has none, as it does the metal SrVO₃, and VO₂, whose ions really pair."], "caution": "Some of these results are doubtful; see the notes after them.", "structure": {"cell": {"a": 5.145, "b": 10.599, "c": 17.074}, "sites": [["Mg", "4c", 0.0766, 0.25, 0.2495], ["Mg", "4c", 0.2775, 0.25, 0.6969], ["Mg", "8d", 0.2379, 0.0709, 0.5264], ["Mo", "4c", 0.2736, 0.25, 0.0548], ["Mo", "8d", 0.2163, 0.0343, 0.8329], ["O", "4c", 0.0611, 0.25, 0.5052], ["O", "4c", 0.3356, 0.25, 0.156], ["O", "8d", 0.0229, 0.6245, 0.2764], ["O", "8d", 0.0434, 0.623, 0.1201], ["O", "8d", 0.0815, 0.1154, 0.0362], ["O", "8d", 0.0838, 0.0045, 0.4227], ["O", "8d", 0.1757, 0.6215, 0.7916]], "relaxed_in": "r²SCAN+U (U = 2.7 eV on Mo)", "starting_structure": "a calculated one from the Materials Project"}, "values": {"band_gap_eV": 1.62, "gap_type": "indirect", "valence_top_at": "near k = (0.43, 0, 0)", "conduction_bottom_at": "Γ", "least_direct_gap_eV": 1.72, "least_direct_gap_at": "Γ", "sizes_of_the_largest_moments_within_atomic_spheres_μB": {"Mo": 0.45}}, "ground_state": {"method": "r²SCAN+U", "program": "dft", "energy_above_hull_meV_per_atom": 58, "band_gap_eV": 1.24, "magnetic_order": "antiferromagnetic"}, "notes_on_the_results": {"notes": ["HSE06 can hold up moments and open a false gap in a compound of a 4d or 5d metal that is really a metal, as many ruthenates and molybdates are."]}, "run_times": {"this_property": ["HSE06 single point with band energies (76 atoms, 6 k-points, bands at 1 k-point, spin-polarised): 2.3 min on 32 vCPUs (AMD EPYC).", "PBEsol+U single point, 2 runs (76 atoms, 4 k-points, spin-polarised): 28 to 56 s each on 4 vCPUs (Intel Xeon 6975P-C).", "PBEsol+U search for the lowest filling of the orbitals (76 atoms, 4 k-points, spin-polarised, light settings): 3.6 min on 16 vCPUs (AMD EPYC).", "HSE06 single point with band energies (76 atoms, 6 k-points, bands at 1 k-point, spin-polarised): 10 min on 32 vCPUs (AMD EPYC).", "Together these used 7.8 vCPU-hours."]}}